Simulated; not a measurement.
{"material": "amorphous Zn₅₈Sn₂₅In₁₀Ge₇ oxide", "family": "amorphous oxide semiconductors", "design": {"base": "Zn", "second": "Sn", "second_percent": 25, "third": "Ge", "third_percent": 7, "fourth": "In", "fourth_percent": 10}, "nominal_atomic_percent": {"Ge": 2.95, "In": 4.22, "O": 57.81, "Sn": 10.55, "Zn": 24.47}, "method": "One cell of this glass, which learned potentials quenched from the melt and DFT then relaxed. One cell's values scatter about the glass's. Springs kept the hot anions from pairing. So fast a quench leaves more disorder than a real glass has, and the composition may really crystallise or unmix. VASP then calculated the cells in r²SCAN+rVV10 at one k-point, without spin. A cell counts as relaxed if no force is over 0.15 eV/Å. A learned potential proposes how the ions follow a strain or a field, and directions in which it slides are pinned. That can leave one cell's modulus a fifth too high. The moduli are Voigt's averages, an upper bound. Neighbours are counted within 1.32 times the cation's usual distance to its three nearest anions, and their means are over the cations. The mean bond length averages each kind of bond's median. The formation energy is from the elements' crystals and molecules, whose runs had their own cutoff and k-meshes, with no correction. The electrons' responses are plain r²SCAN's. ε∞ is from our DFT code, by perturbation theory on a 3×3×3 mesh, with the cells as VASP had relaxed them. The ions' part of κ is VASP's, with Born charges from a finite field at one k-point. The spectrum is VASP's, of independent electrons on a 3×3×3 mesh, with the empty bands raised by HSE06's shift. Tauc's line is fitted where α is 30,000 to 200,000 per cm, and no gap is given where it ends well below the cells' lowest transitions. The index is at 633 nm, from our DFT code's ε∞, with that spectrum's dispersion.", "check_against_measurements": {"summary": "Against measurements on dense films and bulk glasses of oxides and oxynitrides, this method's mean error, and its root-mean-square error in a change, were: density 1% low and 5% (45 cases); Young's modulus 18% low and 21% (29 cases); index 1% high and 3% (34 cases); dielectric constant κ 3% low and 37% (76 cases); Tauc gap 13% low and 23% (31 cases, and 1 with no value). Over amorphous materials of all sorts, they were 1% high and 2% for 50 bond lengths, and 1% high and 13% for 53 coordination numbers. No formation energy or thermal conductivity was compared. Those cases had ε∞ from VASP's finite field at one k-point, so the index and κ with our DFT code's ε∞ haven't been compared with measurements.", "properties": {"density": {"bar": "met", "least_change_taken_as_resolved": "12%"}, "Young's modulus": {"bar": "missed, with an error in a change of 21% (23% among films), against a bar of 11% and 64% for predicting no change", "least_change_taken_as_resolved": "26%"}, "refractive index": {"bar": "missed, with an error in a change of 4.1% among films, against a bar of 3.5% and 19% for predicting no change", "least_change_taken_as_resolved": "7%"}, "dielectric constant κ": {"bar": "missed, with an error in a change of 37% (45% among films), against a bar of 15% and 90% for predicting no change", "least_change_taken_as_resolved": "57%"}, "mean bond length": {"bar": "missed, with an error in a change of 2.7% among films, against a bar of 2% and 22% for predicting no change", "least_change_taken_as_resolved": "4%"}, "mean coordination number": {"bar": "missed, with an error in a change of 13% (15% among films), against a bar of 10% and 69% for predicting no change", "least_change_taken_as_resolved": "17%"}}}, "atoms_in_the_cell": {"Ge": 3, "In": 4, "O": 59, "Sn": 11, "Zn": 25}, "density_g_per_cm3": 6.246, "youngs_modulus_gpa": 113.655, "mean_coordination": 5.07, "mean_bond_length_angstrom": 2.042, "formation_energy_ev_per_atom": -1.687, "static_dielectric_constant": 16.923, "refractive_index": 2.131, "bulk_modulus_gpa": 106.159, "shear_modulus_gpa": 43.0, "electronic_dielectric_constant": 4.312, "hse06_gap_between_levels_at_gamma_ev": 2.426, "failures": [], "structure_from_the_learned_potential": {"cubic_cell_side_angstrom": 10.685, "positions_angstrom": {"Ge": [[10.609, 7.532, 2.846], [0.256, 5.148, 8.522], [3.675, 0.473, 10.365]], "In": [[6.651, 10.47, 1.488], [10.254, 10.49, 7.337], [2.254, 9.494, 5.387], [9.549, 1.883, 1.966]], "O": [[10.532, 5.79, 2.117], [9.34, 9.406, 5.794], [4.112, 10.555, 5.775], [1.582, 7.626, 2.042], [5.971, 2.531, 5.066], [9.563, 8.464, 1.727], [1.096, 8.781, 7.277], [6.135, 6.359, 7.805], [4.875, 3.486, 2.318], [3.892, 9.276, 0.043], [1.684, 4.17, 8.687], [5.936, 8.092, 5.275], [1.231, 0.533, 6.018], [7.633, 6.508, 9.878], [3.098, 7.565, 5.505], [4.349, 6.435, 2.579], [2.734, 2.166, 3.986], [5.35, 5.557, 4.964], [10.414, 6.181, 9.799], [1.27, 9.425, 10.581], [3.19, 2.758, 6.778], [7.029, 3.604, 7.316], [2.395, 5.059, 4.337], [7.706, 3.241, 10.053], [2.408, 4.664, 1.002], [8.764, 7.149, 7.066], [0.782, 8.269, 4.385], [3.67, 5.355, 7.241], [9.018, 1.617, 5.807], [4.909, 6.659, 10.618], [4.206, 8.183, 8.065], [9.535, 9.268, 9.02], [7.029, 8.895, 0.075], [10.666, 3.342, 3.293], [5.138, 4.246, 9.56], [6.591, 9.267, 8.091], [5.282, 0.748, 2.963], [10.589, 0.583, 3.358], [0.624, 5.868, 6.876], [9.545, 6.809, 4.175], [7.497, 6.148, 2.436], [3.205, 2.127, 9.669], [2.73, 0.768, 1.166], [6.014, 8.766, 2.625], [5.449, 0.784, 0.006], [8.075, 3.348, 2.364], [8.935, 0.67, 0.19], [0.651, 3.248, 5.998], [2.25, 6.808, 9.586], [6.879, 10.518, 5.427], [9.565, 4.029, 8.249], [10.638, 2.859, 0.337], [7.925, 0.698, 2.806], [0.267, 1.307, 8.561], [8.143, 1.118, 8.32], [5.526, 1.386, 7.819], [8.45, 4.535, 5.056], [3.111, 10.57, 8.646], [3.331, 9.334, 3.428]], "Sn": [[4.693, 6.885, 6.419], [5.252, 9.826, 4.227], [10.348, 7.539, 5.949], [9.462, 2.268, 9.514], [0.83, 1.889, 4.526], [5.936, 7.778, 9.322], [2.151, 4.51, 6.294], [7.033, 4.799, 8.923], [7.111, 1.567, 6.517], [8.95, 4.94, 3.189], [2.331, 8.687, 9.039]], "Zn": [[4.193, 4.641, 3.684], [4.382, 2.999, 8.278], [7.524, 8.669, 6.388], [4.124, 1.842, 5.326], [2.032, 1.548, 7.85], [9.444, 3.523, 6.301], [2.312, 9.538, 1.627], [3.752, 1.854, 2.355], [1.249, 6.327, 0.503], [4.594, 7.984, 1.385], [1.4, 4.482, 2.667], [6.566, 2.386, 3.129], [4.502, 4.943, 1.027], [8.862, 0.061, 4.39], [10.136, 9.726, 0.213], [7.853, 10.149, 9.359], [3.635, 5.583, 9.211], [2.845, 7.217, 3.61], [7.964, 7.416, 1.112], [6.138, 6.862, 3.571], [9.169, 7.402, 8.937], [6.649, 4.394, 5.603], [4.847, 10.191, 7.583], [1.807, 3.156, 10.544], [6.447, 1.899, 9.541]]}}, "structure_relaxed_by_dft": {"cubic_cell_side_angstrom": 10.664, "positions_angstrom": {"Ge": [[10.595, 7.52, 2.847], [0.276, 5.163, 8.529], [3.667, 0.463, 10.341]], "In": [[6.634, 10.445, 1.491], [10.207, 10.503, 7.316], [2.248, 9.478, 5.376], [9.534, 1.863, 1.956]], "O": [[10.523, 5.778, 2.099], [9.31, 9.377, 5.785], [4.099, 10.54, 5.77], [1.592, 7.617, 2.04], [5.962, 2.524, 5.059], [9.547, 8.449, 1.721], [1.077, 8.769, 7.257], [6.128, 6.353, 7.8], [4.877, 3.473, 2.314], [3.906, 9.252, 0.032], [1.705, 4.174, 8.684], [5.922, 8.078, 5.28], [1.223, 0.535, 6.01], [7.609, 6.501, 9.876], [3.077, 7.543, 5.507], [4.344, 6.412, 2.58], [2.707, 2.179, 3.967], [5.319, 5.544, 4.96], [10.371, 6.176, 9.812], [1.274, 9.399, 10.556], [3.175, 2.754, 6.744], [7.065, 3.612, 7.287], [2.374, 5.07, 4.317], [7.702, 3.239, 10.034], [2.419, 4.653, 0.992], [8.744, 7.109, 7.054], [0.771, 8.277, 4.376], [3.671, 5.334, 7.232], [9.033, 1.605, 5.786], [4.871, 6.632, 10.593], [4.188, 8.167, 8.049], [9.509, 9.263, 8.992], [7.012, 8.88, 0.084], [10.634, 3.337, 3.278], [5.146, 4.215, 9.543], [6.569, 9.255, 8.087], [5.27, 0.748, 2.959], [10.595, 0.564, 3.332], [0.636, 5.87, 6.874], [9.545, 6.771, 4.175], [7.488, 6.123, 2.432], [3.217, 2.122, 9.648], [2.71, 0.764, 1.162], [6.008, 8.744, 2.633], [5.44, 0.779, 0.016], [8.057, 3.331, 2.328], [8.906, 0.668, 0.18], [0.637, 3.261, 5.98], [2.209, 6.783, 9.535], [6.863, 10.502, 5.431], [9.567, 4.034, 8.251], [10.624, 2.85, 0.348], [7.922, 0.679, 2.802], [0.282, 1.311, 8.557], [8.167, 1.103, 8.274], [5.528, 1.402, 7.816], [8.423, 4.498, 5.016], [3.1, 10.547, 8.619], [3.333, 9.309, 3.424]], "Sn": [[4.683, 6.872, 6.417], [5.245, 9.808, 4.227], [10.331, 7.528, 5.943], [9.451, 2.269, 9.494], [0.805, 1.888, 4.524], [5.901, 7.774, 9.32], [2.148, 4.509, 6.272], [7.032, 4.8, 8.908], [7.113, 1.571, 6.508], [8.947, 4.911, 3.162], [2.311, 8.664, 8.999]], "Zn": [[4.178, 4.627, 3.672], [4.362, 3.006, 8.236], [7.506, 8.645, 6.391], [4.113, 1.841, 5.294], [2.036, 1.534, 7.823], [9.415, 3.547, 6.308], [2.288, 9.531, 1.65], [3.739, 1.858, 2.341], [1.254, 6.325, 0.509], [4.571, 7.968, 1.397], [1.405, 4.462, 2.651], [6.557, 2.391, 3.122], [4.508, 4.928, 1.018], [8.85, 0.036, 4.375], [10.117, 9.706, 0.204], [7.825, 10.147, 9.353], [3.6, 5.543, 9.199], [2.832, 7.178, 3.61], [7.963, 7.383, 1.099], [6.136, 6.845, 3.569], [9.143, 7.401, 8.925], [6.627, 4.389, 5.579], [4.845, 10.186, 7.569], [1.815, 3.126, 10.533], [6.397, 1.94, 9.55]]}}, "run_times": ["r²SCAN response to a field in our DFT code, 4 runs (97 to 102 atoms): 29 to 36 s each on one H100."]}